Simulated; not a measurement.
{"formula": "C8H5BrO4", "space_group": "P-1", "property": "electric field gradients and quadrupole couplings", "method": {"name": "r²SCAN+rVV10", "program": "dft", "known_error": "In our tests on 74 crystals, 83 quadrupole couplings of various elements lay typically 10% from the measured ones, and within 25% four times in five, though small ones can be far off."}, "notes": ["The gradients are for atoms at rest. Vzz is the tensor's principal value of largest size. A coupling is the size of eQVzz/h, for the isotope's tabulated quadrupole moment Q (Stone, IAEA, INDC(NDS)-0833, 2021). A site's number counts its element's sites in the structure's order.", "Our tests had no ²H. Where water or a CH₃, NH₃ or NH₄ group turns, a measured coupling is an average, and can be far smaller.", "The remaining notes are on the crystal's structure and ground state.", "In a crystal of molecules, the gap in r²SCAN+rVV10 was typically 35 to 45% narrower than by G₀W₀ in our tests."], "caution": "Some of these results are doubtful; see the notes after them.", "values": {"sites": {"C1": {"Vzz_1e21_V_per_m2": 3.54, "asymmetry": 0.79}, "C2": {"Vzz_1e21_V_per_m2": 1.45, "asymmetry": 0.83}, "C3": {"Vzz_1e21_V_per_m2": 3.87, "asymmetry": 0.25}, "C4": {"Vzz_1e21_V_per_m2": 1.56, "asymmetry": 0.71}, "C5": {"Vzz_1e21_V_per_m2": -3.08, "asymmetry": 0.16}, "C6": {"Vzz_1e21_V_per_m2": 3.7, "asymmetry": 0.24}, "C7": {"Vzz_1e21_V_per_m2": 3.09, "asymmetry": 0.06}, "C8": {"Vzz_1e21_V_per_m2": 3.51, "asymmetry": 0.77}, "H1": {"Vzz_1e21_V_per_m2": 2.79, "asymmetry": 0.05, "isotope": "2H", "quadrupole_coupling_size_MHz": 0.193, "highest_NQR_line_MHz": 0.147}, "H2": {"Vzz_1e21_V_per_m2": 2.43, "asymmetry": 0.16, "isotope": "2H", "quadrupole_coupling_size_MHz": 0.168, "highest_NQR_line_MHz": 0.133}, "H3": {"Vzz_1e21_V_per_m2": 2.16, "asymmetry": 0.16, "isotope": "2H", "quadrupole_coupling_size_MHz": 0.149, "highest_NQR_line_MHz": 0.118}, "H4": {"Vzz_1e21_V_per_m2": 2.83, "asymmetry": 0.05, "isotope": "2H", "quadrupole_coupling_size_MHz": 0.196, "highest_NQR_line_MHz": 0.149}, "H5": {"Vzz_1e21_V_per_m2": 2.79, "asymmetry": 0.06, "isotope": "2H", "quadrupole_coupling_size_MHz": 0.193, "highest_NQR_line_MHz": 0.147}, "O1": {"Vzz_1e21_V_per_m2": 12.6, "asymmetry": 0.1, "isotope": "17O", "quadrupole_coupling_size_MHz": 7.79, "highest_NQR_line_MHz": 2.33}, "O2": {"Vzz_1e21_V_per_m2": -13.5, "asymmetry": 0.34, "isotope": "17O", "quadrupole_coupling_size_MHz": 8.39, "highest_NQR_line_MHz": 2.46}, "O3": {"Vzz_1e21_V_per_m2": 12.6, "asymmetry": 0.2, "isotope": "17O", "quadrupole_coupling_size_MHz": 7.82, "highest_NQR_line_MHz": 2.33}, "O4": {"Vzz_1e21_V_per_m2": -13.3, "asymmetry": 0.33, "isotope": "17O", "quadrupole_coupling_size_MHz": 8.24, "highest_NQR_line_MHz": 2.42}, "Br": {"Vzz_1e21_V_per_m2": 81.7, "asymmetry": 0.26, "Vzz_axis": "towards a neighbouring C", "isotope": "79Br", "quadrupole_coupling_size_MHz": 610, "highest_NQR_line_MHz": 308}}}, "structure": {"cell": {"a": 4.721, "b": 7.284, "c": 11.918, "alpha": 79.39, "beta": 77.13, "gamma": 73.68}, "sites": [["C", "2i", 0.0394, 0.3138, 0.4], ["C", "2i", 0.0587, 0.154, 0.3348], ["C", "2i", 0.0763, 0.8282, 0.2397], ["C", "2i", 0.0975, 0.9922, 0.801], ["C", "2i", 0.0985, 0.8273, 0.7555], ["C", "2i", 0.2332, 0.9724, 0.3718], ["C", "2i", 0.2456, 0.8104, 0.3239], ["C", "2i", 0.2759, 0.9898, 0.8898], ["H", "2i", 0.0757, 0.7024, 0.2036], ["H", "2i", 0.2345, 0.3919, 0.5], ["H", "2i", 0.3226, 0.1421, 0.9967], ["H", "2i", 0.358, 0.9599, 0.4399], ["H", "2i", 0.3853, 0.6714, 0.3522], ["O", "2i", 0.1882, 0.1484, 0.9395], ["O", "2i", 0.1805, 0.5481, 0.5872], ["O", "2i", 0.2737, 0.2879, 0.4491], ["O", "2i", 0.4888, 0.856, 0.9126], ["Br", "2i", 0.2632, 0.5787, 0.8278]], "relaxed_in": "r²SCAN+rVV10", "starting_structure": "a measured one from the Crystallography Open Database"}, "ground_state": {"method": "r²SCAN+rVV10", "program": "dft", "energy_above_hull_meV_per_atom": 200, "magnetic_order": "none"}, "notes_on_the_results": {"notes": ["By Löwdin's projections, Br's p orbital along the axis of Vzz holds 1.16 electrons, and the two across it 1.92 each on average. These counts move charge from anions to cations, so they compare only between sites with like neighbours, and to about 0.03 electron. In our tests such counts followed large changes of a gradient, but not always those of about 10%.", "Where the asymmetry is near 1, Vzz's sign and axis say little.", "The remaining notes are on the crystal's structure and ground state.", "Its volume ends 5% smaller than in the measured structure from which it began. The calculation leaves out thermal and zero-point expansion."]}, "run_times": {"this_property": ["r²SCAN+rVV10 single point with electric field gradients (36 atoms, 112 k-points): 17 s on 16 vCPUs (AMD EPYC).", "r²SCAN+rVV10 single point (36 atoms, 112 k-points): 26 s on 16 vCPUs (AMD EPYC).", "Together these used 11 vCPU-minutes."]}}